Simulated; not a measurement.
{"formula": "TiGe2", "space_group": "P6_222", "property": "phonon spectrum", "method": {"name": "harmonic phonons by finite displacements in r²SCAN", "program": "The DFT code for the forces and phonopy 4.13 for the interpolation, with our own scripts for the force constants and sums", "known_error": "In our tests on crystals that r²SCAN makes metals without moments, the entropy at 298 K was typically 2% from the measured one and at worst 13% too low (13 crystals), the highest optical frequency at Γ, without any longitudinal shift, typically 4% and at worst 14% (14), and the zone's boundary wasn't tested."}, "notes": ["The force constants are from frozen waves at 8 distinct wavevectors, on a superlattice that is at least 13 Å across.", "The electrons are smeared by 0.15 eV, which weakens any anomaly that comes from the Fermi surface.", "The sums over the modes are given whether or not the crystal survives to each temperature, and leave out anharmonicity, thermal expansion and the electrons' part.", "The k-points can move a metal's low modes far: in our tests a denser mesh raised one by half in one metal, and made a large imaginary one real in another.", "An instability that the Fermi surface causes between the calculated wavevectors could be missed, as could a weak one to a uniform strain.", "The Debye temperature is that of a Debye spectrum with the same mean frequency, and can lie far from the usual one, which rests on the sound waves.", "The dispersion's lines are in the reciprocal axes of the conventional cell, and run from Γ up to the wave that doubles the primitive cell. A point with * is interpolated, which is least sure for the lowest branches, and can make a real mode imaginary."], "caution": "The crystal's structure or ground state is in some doubt; see the notes after the results.", "structure": {"cell": {"a": 4.918, "c": 6.782}, "sites": [["Ti", "3c", 0.5, 0, 0], ["Ge", "6i", 0.1661, 0.3322, 0]], "relaxed_in": "r²SCAN", "starting_structure": "a calculated one from the Alexandria database"}, "values": {"has_imaginary_modes": false, "highest_frequency_cm-1": 300, "optical_frequencies_at_gamma_cm-1": [106, 125, 125, 135, 135, 136, 138, 146, 146, 173, 185, 188, 188, 200, 211, 211, 236, 236, 240, 240, 266, 267, 267, 277], "frequencies_at_zone_boundary_cm-1": {"A": [66, 72, 72, 91, 119, 128, 139, 139, 146, 146, 157, 171, 171, 171, 171, 178, 178, 211, 213, 213, 237, 246, 246, 250, 255, 255, 300], "M": [92, 99, 116, 118, 124, 124, 125, 135, 144, 153, 153, 159, 167, 172, 178, 179, 196, 209, 226, 235, 240, 247, 254, 256, 257, 279, 286], "L": [101, 105, 117, 122, 123, 124, 130, 136, 136, 151, 152, 154, 170, 171, 181, 190, 193, 195, 225, 232, 245, 249, 260, 263, 266, 279, 285]}, "dispersion_cm-1": {"(ζ, 0, 0)": {"ζ = 0": [0, 0, 0, 106, 125, 125, 135, 135, 136, 138, 146, 146, 173, 185, 188, 188, 200, 211, 211, 236, 236, 240, 240, 266, 267, 267, 277], "ζ = 1/4*": [62, 70, 106, 115, 120, 123, 129, 133, 136, 142, 150, 154, 174, 174, 177, 185, 202, 203, 215, 237, 240, 245, 247, 259, 262, 276, 281], "ζ = 1/2": [92, 99, 116, 118, 124, 124, 125, 135, 144, 153, 153, 159, 167, 172, 178, 179, 196, 209, 226, 235, 240, 247, 254, 256, 257, 279, 286]}, "(ζ, ζ, 0)": {"ζ = 0": [0, 0, 0, 106, 125, 125, 135, 135, 136, 138, 146, 146, 173, 185, 188, 188, 200, 211, 211, 236, 236, 240, 240, 266, 267, 267, 277], "ζ = 1/3": [95, 109, 109, 112, 121, 127, 127, 129, 129, 152, 154, 154, 169, 169, 179, 199, 199, 206, 229, 229, 232, 243, 243, 247, 257, 282, 282], "ζ = 1/2": [92, 99, 116, 118, 124, 124, 125, 135, 144, 153, 153, 159, 167, 172, 178, 179, 196, 209, 226, 235, 240, 247, 254, 256, 257, 279, 286]}, "(0, 0, ζ)": {"ζ = 0": [0, 0, 0, 106, 125, 125, 135, 135, 136, 138, 146, 146, 173, 185, 188, 188, 200, 211, 211, 236, 236, 240, 240, 266, 267, 267, 277], "ζ = 1/4*": [39, 41, 82, 96, 108, 126, 126, 135, 139, 149, 153, 165, 169, 172, 181, 188, 201, 203, 213, 228, 235, 238, 247, 247, 260, 270, 291], "ζ = 1/2": [66, 72, 72, 91, 119, 128, 139, 139, 146, 146, 157, 171, 171, 171, 171, 178, 178, 211, 213, 213, 237, 246, 246, 250, 255, 255, 300]}}, "density_of_states": {"bin_width_cm-1": 20, "percent_of_modes": [0, 0, 0, 1, 5, 9, 17, 11, 12, 8, 5, 9, 12, 8, 4, 0]}, "mean_frequency_cm-1": 181, "mean_frequency_by_element_cm-1": {"Ti": 231, "Ge": 156}, "debye_temperature_of_the_mean_frequency_K": 347, "widest_gap_cm-1": 0, "zero_point_energy_meV_per_atom": 33.6, "vibrational_free_energy_meV_per_atom": {"50 K": 33, "100 K": 31, "200 K": 14, "298 K": -12, "600 K": -138, "1000 K": -363}, "vibrational_entropy_J_per_K_mol_atoms": {"50 K": 1.9, "100 K": 8.8, "200 K": 21.7, "298 K": 30.7, "600 K": 47.5, "1000 K": 60.1}, "isochoric_heat_capacity_J_per_K_mol_atoms": {"50 K": 5.4, "100 K": 14.8, "200 K": 21.5, "298 K": 23.3, "600 K": 24.5, "1000 K": 24.8}, "isochoric_specific_heat_at_298_K_J_per_g_K": 0.362, "mean_on_site_force_constant_N_per_m": {"Ti": 157, "Ge": 113}, "rms_displacement_along_one_axis_at_298_K_Å": {"Ti": 0.065, "Ge": 0.075}, "rms_displacement_along_one_axis_at_0_K_Å": {"Ti": 0.041, "Ge": 0.041}, "rms_displacement_by_axis_at_298_K_Å": {"Ti": {"c": 0.064, "perpendicular to c": 0.065}, "Ge": {"c": 0.07, "perpendicular to c": 0.078}}}, "ground_state": {"method": "r²SCAN", "program": "dft", "energy_above_hull_meV_per_atom": 62, "magnetic_order": "none"}, "notes_on_the_results": {"notes": ["The zone's boundary is listed only where a wave doubles the cell. The softest mode there has 85% of its kinetic energy on Ge and 15% on Ti, and moves the atoms mostly perpendicular to c. Ge moves furthest.", "The spectrum has no gap wider than 6 cm⁻¹.", "The remaining notes are on the crystal's structure and ground state.", "Another structure of this formula, one built by analogy with a form of HfGe₂, in space group Cmcm, lies 24 meV per atom below the crystal.", "Another structure of this formula, one from the Materials Project in space group Fddd, lies 14 meV per atom below the crystal."]}, "run_times": {"this_property": ["r²SCAN single point (9 atoms, 864 k-points): 24 s on 4 vCPUs (AMD EPYC).", "r²SCAN single point, 48 runs: from 30 s (9 atoms, 864 k-points) to 6.9 min (54 atoms, 144 k-points) on 16 vCPUs (AMD EPYC), summing to 2.6 h.", "phonopy, phonon spectrum and thermal properties from given force constants (9 atoms): 1 s on 4 vCPUs (AMD EPYC).", "phonopy, phonon density of states from given force constants (9 atoms): 2 s on 4 vCPUs (AMD EPYC).", "phonopy, phonon dispersion from given force constants (9 atoms): 2 s on 4 vCPUs (AMD EPYC).", "Together these used 42 vCPU-hours."]}}